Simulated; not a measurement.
{"formula": "Zr2CuSi4", "space_group": "Cmcm", "property": "Seebeck coefficient against doping and temperature", "of": {"carriers": "holes"}, "method": {"name": "Boltzmann equation at a constant relaxation time, on r²SCAN's bands with spin–orbit coupling", "program": "The DFT code and BoltzTraP2 26.3.1", "known_error": "In our tests on six undoped semimetals at 300 K, it had the wrong sign in four, and missed the measured coefficients by 9 to 177 μV/K. In later tests with the DFT code on ScAs and WSi₂, whose bands overlap by over 1 eV, it had the right signs, and missed their small coefficients by up to 7 μV/K. Our only test on a doped crystal whose bands overlap by over 0.1 eV in r²SCAN was Cu₃SbSe₄, which is really a semiconductor, and there it missed measured coefficients by up to 340 μV/K."}, "notes": ["Each mass is that of one parabolic band with as many holes and the same conductivity or Seebeck coefficient. Those are of the holes alone, and count the undoped crystal's own among them. The Seebeck mass is null where no such band was found.", "The values without an axis are for grains of all orientations side by side.", "While one sign of carrier conducts, the coefficient depends on how the relaxation time changes with energy, and not on its length. The second set of values has scattering in proportion to the density of states, which in doped crystals missed measurements by more, nearly always falling short, and sometimes had the wrong sign. Among undoped semimetals it had the measured sign in CoSi, NbP, NbAs, TaAs and ScAs, but on r²SCAN's bands not in Fe₂VAl.", "Doping only moves the Fermi level in the static crystal's bands, which is crude at 10²¹ per cm³. Phonon drag and polarons are left out, and whether the crystal can be so doped or so heated isn't calculated."], "caution": "Some of these results are doubtful; see the notes after them.", "values": {"seebeck_coefficient_microvolt_per_K": null}, "structure": {"cell": {"a": 3.692, "b": 32.987, "c": 3.678}, "sites": [["Zr", "4c", 0, 0.047, 0.25], ["Zr", "4c", 0, 0.3232, 0.25], ["Cu", "4c", 0, 0.75, 0.25], ["Si", "4c", 0, 0.2043, 0.25], ["Si", "4c", 0, 0.4765, 0.25], ["Si", "4c", 0, 0.6125, 0.25], ["Si", "4c", 0, 0.8872, 0.25]], "relaxed_in": "r²SCAN", "starting_structure": "a calculated one from the Materials Project"}, "ground_state": {"method": "r²SCAN", "program": "dft", "energy_above_hull_meV_per_atom": 6, "magnetic_order": "none"}, "notes_on_the_results": {"notes": ["The interpolation misses further points by about 15 meV and puts a band edge 46 meV beyond every calculated level, which is more than our check allows. So the figures are only a guide, and aren't counted as this crystal's values.", "The undoped crystal's own electrons and holes change the coefficient by 10 μV/K or more up to 10²¹ per cm³ at 300 K, up to 10²¹ at 600 K and up to 10²¹ at 900 K, and the second set's often at heavier doping and lower temperature too. Those values, of which some even have their sign reversed, hang on the overlap, and on giving electrons and holes the same relaxation time.", "The bands have an overlap of 2.71 eV, against an overlap of 2.66 eV without spin–orbit coupling. A narrow gap or an overlap can change much with the method, and these results with it.", "Within 0.3 eV of their top, the valence bands have maxima at a point near k = (0.05, 0.99, 0) (2 valleys) and at a point near k = (0.11, 0.01, 0) (2 valleys, 0.26 eV lower). Here k is in the reciprocal axes of the conventional cell. Valleys with a barrier of under 15 meV between them count as one.", "BoltzTraP2 interpolated the bands from 763 k-points that symmetry leaves distinct, and misses further points in and around the overlap by about 15 meV.", "If the real crystal has a gap, even HSE06 may leave it too narrow or closed, since the structure was relaxed without one, which can move the bonds that set it.", "The undoped values hang on the overlap, and the coefficient above all on the assumption that electrons and holes have the same relaxation time. At 300, 600 and 900 K the two sets disagree even in its sign, so the bands alone don't settle it.", "The highest power factor is sought among the dopings of 10¹⁷ to 10²¹ per cm³ that give the coefficient the carriers' own sign, and leave the Fermi level within 0.5 eV of the overlap. At 300, 600 and 900 K it is still rising at one of those limits. At 300, 600 and 900 K its coefficient is under 100 μV/K in size, so the carriers' own conduction of heat would leave a poor thermoelectric."]}, "run_times": {"this_property": ["r²SCAN+SOC single point with band energies, 4 runs (14 atoms, 252 k-points): from 34 s (bands at 45 k-points) to 95 s (bands at 255 k-points) on 16 vCPUs (AMD EPYC), summing to 5.0 min.", "BoltzTraP2, band interpolation and Boltzmann transport (14 atoms, 24 bands, 763 irreducible k-points): 29 s on 4 vCPUs (Intel Xeon).", "BoltzTraP2, band interpolation and search for valleys (14 atoms, 24 bands, 763 irreducible k-points): 20 s on 4 vCPUs (Intel Xeon).", "Together these used 84 vCPU-minutes."]}}